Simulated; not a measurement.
{"formula": "CrH", "space_group": "P6_3/mmc", "property": "relaxed structure and ground state", "method": {"name": "revPBE+D3", "program": "dft", "in_general": "The crystal is relaxed with density functional theory in a plane-wave PAW code, using revPBE+D3, with spin. That is revPBE, a GGA functional, with the D3(BJ) correction for dispersion forces. DFT starts from a learned potential's guess (PET-MAD or PET-OMat) where that lies near the starting structure, and from the starting structure too where the guess goes far. A few collinear magnetic orders are tried wherever a moment survives, and the relaxation keeps the starting symmetry unless such an order lowers it. All this is at 0 K, for perfectly ordered crystals, without zero-point energy, spin–orbit coupling or a Hubbard U."}, "values": {"volume_Å3_per_atom": 6.4, "density_g_per_cm3": 6.87, "formation_energy_eV_per_atom": -0.088, "band_gap_eV": 0.0, "magnetic_order": "none"}, "structure": {"cell": {"a": 2.63, "c": 4.276}, "sites": [["Cr", "2c", "1/3", "2/3", 0.25], ["H", "2a", 0, 0, 0]], "relaxed_in": "revPBE+D3", "starting_structure": "a calculated one from the Alexandria database", "before_relaxation": {"space_group": "P6_3/mmc", "cell": {"a": 2.67, "c": 4.35}, "sites": [["Cr", "2c", "1/3", "2/3", 0.25], ["H", "2a", 0, 0, 0]]}}, "notes_on_the_results": {"notes": ["Relaxed CrH: space group P6_3/mmc, 4 atoms in the primitive cell, 6.40 Å³ per atom, 6.87 g/cm³", "Neighbours: Cr has 6 H at 1.86 Å and 12 Cr (6 at 2.62 and 6 at 2.63 Å) [distorted CrH₆ trigonal prism]. H has 6 Cr at 1.86 Å.", "Formation energy: −0.088 eV per atom, from antiferromagnetic bcc Cr (space group Im-3m) and H₂ molecules.", "Magnetism: no moments. No lower state came from starting with parallel or opposed spins.", "Band gap (revPBE+D3): none, so it is a metal. The density of states at the Fermi level, averaged over about 0.1 eV, is 0.50 per eV per atom."]}, "run_times": {"this_calculation": ["revPBE+D3 single point, 20 runs: from 2 s (4 atoms, 486 k-points, spin-polarised) to 11 s (16 atoms, 384 k-points, spin-polarised, light settings) on 4 vCPUs (AMD EPYC), summing to 86 s.", "revPBE+D3 single point (16 atoms, 384 k-points, spin-polarised, light settings): 9 s on 16 vCPUs (AMD EPYC).", "revPBE+D3 relaxation, 2 runs (4 atoms): 4 s (1,764 k-points, 6 steps) and 12 s (10,000 k-points, 7 steps) on 4 vCPUs (AMD EPYC).", "revPBE+D3 single point with band energies (4 atoms, 2,025 k-points, bands at 544 k-points): 3 s on 4 vCPUs (AMD EPYC).", "s-dftd3, D3 dispersion energies at several volumes (4 atoms): 1 s on 4 vCPUs (Intel Xeon).", "Together these used 9.5 vCPU-minutes."]}}